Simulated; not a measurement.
{"formula": "Mg8RuPd2", "space_group": "Immm", "property": "Mössbauer parameters", "of": {"nucleus": "99Ru"}, "method": {"name": "r²SCAN", "program": "dft", "known_error": "In our tests its isomer shifts missed 11 measured ones by 0.06 mm/s on average, of a range of 1.9."}, "notes": ["The parameters are for atoms at rest. Velocities are for the γ ray of 89.4 keV. The coupling is eQVzz, for the excited level's tabulated quadrupole moment Q of +231 mb (Stone, IAEA, INDC(NDS)-0833, 2021).", "The isomer shift is against Ru metal, from the density at the nucleus by a straight line that is fitted to the measured shifts of 11 sites. Four of those are complex ions, which we calculated in salts of our own choice. We haven't compared this nucleus's calculated couplings with measured ones."], "values": {"sites": {"Ru": {"isomer_shift_mm_per_s": -0.43, "quadrupole_coupling_mm_per_s": -0.38, "Vzz_1e21_V_per_m2": -4.85, "asymmetry": 0.19, "Vzz_axis": "along b"}}}, "structure": {"cell": {"a": 4.413, "b": 7.381, "c": 12.223}, "sites": [["Mg", "4g", 0, 0.3088, 0], ["Mg", "4i", 0, 0, 0.1389], ["Mg", "8l", 0, 0.2174, 0.3471], ["Ru", "2b", 0, 0.5, 0.5], ["Pd", "4j", 0.5, 0, 0.297]], "relaxed_in": "r²SCAN", "starting_structure": "a calculated one from the Alexandria database"}, "ground_state": {"method": "r²SCAN", "program": "dft", "energy_above_hull_meV_per_atom": 53, "magnetic_order": "none"}, "notes_on_the_results": {"notes": ["By Löwdin's projections, Ru's d orbitals hold 8.24 electrons, and dxy + dx²−y² − (dxz + dyz)/2 − dz² is +0.01, with z along the axis of Vzz. These counts move charge from anions to cations, so they compare only between sites with like neighbours, and to about 0.03 electron. A positive imbalance makes Vzz more positive, but uneven p orbitals, which aren't counted, often outweigh it."]}, "run_times": {"this_property": ["r²SCAN single point with electric field gradients (11 atoms, 960 k-points): 12 s on 16 vCPUs (AMD EPYC).", "r²SCAN single point with electric field gradients (11 atoms, 480 k-points): 23 s on 4 vCPUs (AMD EPYC).", "r²SCAN single point (11 atoms, 480 k-points): 42 s on 4 vCPUs (AMD EPYC).", "Together these used 7.5 vCPU-minutes."]}}